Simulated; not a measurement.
{"formula": "Sr3Ge2B6O16", "space_group": "P-1", "property": "refractive index and optical absorption", "method": {"name": "r²SCAN by independent particles, moved to HSE06's gap, without excitons, local fields, phonons or spin–orbit coupling", "program": "dft", "known_error": "In our tests on 54 crystals with direct gaps over 1.2 eV, it missed the refractive index measured below the gap by 3% on average, while Abbe numbers were about a quarter too high, and absorption near the edge was often only half the measured."}, "notes": ["The onsets share the error of HSE06's gap. In our tests on 19 crystals other than halides to which it gave over 6 eV, HSE06 missed the measured gap, mostly an edge of absorption, by 0.65 eV on average, and was usually too narrow.", "The remaining notes are on the crystal's structure and ground state.", "The gap in r²SCAN is typically 20 to 30% too narrow, by our tests."], "structure": {"cell": {"a": 5.005, "b": 7.344, "c": 8.482, "alpha": 76.51, "beta": 77.21, "gamma": 89.74}, "sites": [["Sr", "1a", 0, 0, 0], ["Sr", "2i", 0.0968, 0.593, 0.7575], ["Ge", "2i", 0.2991, 0.1856, 0.553], ["B", "2i", 0.2706, 0.7422, 0.3043], ["B", "2i", 0.46, 0.3116, 0.9606], ["B", "2i", 0.461, 0.0902, 0.2409], ["O", "2i", 0.0293, 0.3075, 0.6406], ["O", "2i", 0.1869, 0.3216, 0.9884], ["O", "2i", 0.2662, 0.1829, 0.3534], ["O", "2i", 0.2934, 0.9641, 0.6886], ["O", "2i", 0.3307, 0.9347, 0.2044], ["O", "2i", 0.3749, 0.6112, 0.1974], ["O", "2i", 0.387, 0.704, 0.4541], ["O", "2i", 0.4089, 0.7722, 0.9147]], "relaxed_in": "r²SCAN", "starting_structure": "a measured one from the Crystallography Open Database"}, "values": {"refractive_index_at_long_wavelengths": 1.68, "electronic_permittivity": 2.82, "refractive_index_at_589_nm": 1.69, "refractive_index_at_589_nm_by_polarisation": {"at 11° from b": 1.68, "at 30° from c": 1.7, "at 19° from a": 1.7}, "birefringence_at_long_wavelengths": 0.027, "birefringence_at_589_nm": 0.028, "abbe_number": 75, "onset_of_direct_absorption_at_1_per_μm_eV": 7.17, "onset_above_band_gap_eV": 0.56, "onset_of_direct_absorption_at_10_per_μm_eV": 7.75, "direct_absorption_at_589_nm_per_μm": 0, "efficiency_of_an_ideal_solar_cell_0.5_μm_thick_by_direct_absorption_percent": 0.0}, "ground_state": {"method": "r²SCAN", "program": "dft", "energy_above_hull_meV_per_atom": 0, "magnetic_order": "none"}, "notes_on_the_results": {"notes": ["Every transition is moved up by 1.24 eV, which makes the least direct gap 6.73 eV, as in HSE06. The band gap in HSE06 is 6.61 eV, and without phonons nothing is absorbed between the two.", "The transition across r²SCAN's least direct gap, at Γ, is weak: its Kane energy 2|p|²/m is 0.27 eV, as a mean over polarisations. The first transition at that point whose mean Kane energy is 1 eV or more lies 0.73 eV higher.", "Direct absorption that is under 1 per μm, but can still matter in a thick piece, begins at the least direct gap of 6.73 eV.", "Some polarisation reaches 1 per μm at 6.84 eV, and at 7.40 eV all of them do, a spread of 0.56 eV.", "Up to 14 eV, the mean ε₂, smoothed, has a peak of 3.2 at 12.6 eV."]}, "run_times": {"this_property": ["HSE06 single point with band energies (27 atoms, 24 k-points, bands at 1 k-point): 1.8 min on 16 vCPUs (Intel Xeon).", "r²SCAN single point with independent-particle optics, 2 runs (27 atoms, 60 k-points): 15 s (1 k-point for the optics, 61 empty bands) and 3.2 min (85 empty bands) on 16 vCPUs.", "Together these used 84 vCPU-minutes."]}}